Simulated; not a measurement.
{"formula": "Ta5CrMn4", "space_group": "P4/mmm", "property": "relaxed structure and formation energy", "method": {"name": "r²SCAN", "program": "our DFT code", "known_error": "On magnetic metals in our tests, it missed measured formation enthalpies by 0.08 eV per atom and volumes by 2% on average. Its competing phases and elements may have used any of our builds. Put on one zero, their energies agreed within 0.13 meV per atom in nine of ten, but about one magnetic run in fifty ended in another state."}, "notes": ["A learned potential took the relaxation's first steps, and DFT finished it. No distortion of lower symmetry was looked for, except any that an order of spins or orbitals brings, so the crystal may be unstable against one.", "The values with spin–orbit coupling rest on a further run, with no atom moved and the spins started along c. All the others leave it out. In our tests on six compounds, our DFT code and VASP differed by 0.01 eV per atom on average in the coupling's effect on the formation energy.", "The hull is built from a list of measured and predicted phases of these elements, in the same method. Most of those were relaxed by a learned potential and then loosely by DFT, which in a few left the potential's cell as it was.", "In our tests the cohesive energies of 22 transition metals missed by 0.4 eV per atom on average, and a compound carries its elements' errors in proportion.", "The states at the Fermi level are averaged over about 0.1 eV.", "A label such as Ta1 counts that element's sites, in the structure's order.", "The formation energy is relative to bcc Ta, antiferromagnetic bcc Cr and antiferromagnetic δ-Mn (lower in r²SCAN than its usual form).", "Our list of phases has no other structure of this formula, so none was compared.", "r²SCAN puts the magnetic metals Cr, Fe and Co too low in energy beside many of their compounds, so one that has been made can seem unstable, most of all where that element is among its competing phases. In our tests, the formation energies of CoSb, Co₂P, Zr₂Co, HfCo₂, FeGe, FeSi and Cr₃Si lay about 0.1 to 0.2 eV per atom above measured ones, but those of Pt's alloys with Cr or Fe (CrPt₃, FePt, FePt₃ and Fe₃Pt) lay about as far below.", "r²SCAN can give a metal moments that are too large, or that the real one lacks, and can choose the wrong order."], "values": {"formation_energy_eV_per_atom": -0.089, "energy_above_hull_meV_per_atom": 17, "cohesive_energy_eV_per_atom": 5.71, "band_gap_eV": 0.0, "states_at_fermi_level_per_eV_per_atom": 0.32, "unenhanced_sommerfeld_coefficient_mJ_per_K2_per_mol_of_atoms": 0.76, "density_g_per_cm3": 13.7, "volume_Å3_per_atom": 14.26, "magnetic_order": "ferromagnetic", "kind_of_order_is_decided_in_this_method": true, "net_moment_μB_per_formula_unit": 0.81, "formation_energy_with_spin_orbit_eV_per_atom": -0.104, "band_gap_with_spin_orbit_eV": 0.0, "states_at_fermi_level_with_spin_orbit_per_eV_per_atom": 0.32, "dimensions_of_bonding": 3, "is_polar": false, "nearest_neighbours_Å": {"Ta–Mn": 2.64, "Ta–Cr": 2.67}, "neighbours": {"Ta1": "8 Mn at 2.64 Å and 6 Ta (2 at 3.04 and 4 at 3.05 Å)", "Ta2": "8 Mn at 2.64 Å and 6 Ta (2 at 3.04 and 4 at 3.05 Å)", "Ta3": "4 Mn at 2.65 Å, 4 Cr at 2.67 Å and 6 Ta (1 at 3.04, 4 at 3.05 and 1 at 3.13 Å)", "Cr": "8 Ta at 2.67 Å, 4 Cr at 3.05 Å and 2 Mn at 3.10 Å", "Mn1": "8 Ta at 2.64 Å and 6 Mn (2 at 3.04 and 4 at 3.05 Å)", "Mn2": "8 Ta (4 at 2.64 and 4 at 2.65 Å), 5 Mn (1 at 3.04 and 4 at 3.05 Å) and 1 Cr at 3.10 Å"}, "lowest_mixture_of_other_formulas": [{"formula": "TaMn", "space_group": "Pm-3m", "share_of_atoms": 0.8, "formation_energy_eV_per_atom": -0.131, "structure_is_by_analogy": true}, {"formula": "Ta", "space_group": "P-42_1m", "share_of_atoms": 0.1, "formation_energy_eV_per_atom": -0.01, "lies_below_the_elements_reference": true, "structure_is_from": "the Materials Project"}, {"formula": "Cr", "share_of_atoms": 0.1}], "energy_above_that_mixture_meV_per_atom": 17}, "structure": {"cell": {"a": 3.052, "c": 15.306}, "sites": [["Ta", "1a", 0, 0, 0], ["Ta", "2g", 0, 0, 0.1988], ["Ta", "2g", 0, 0, 0.3976], ["Cr", "1d", 0.5, 0.5, 0.5], ["Mn", "2h", 0.5, 0.5, 0.0992], ["Mn", "2h", 0.5, 0.5, 0.2977]], "relaxed_in": "r²SCAN", "before_relaxation": {"source": "a calculated one from the Alexandria database", "space_group": "P4/mmm", "cell": {"a": 3.068, "c": 15.37}, "sites": [["Ta", "1a", 0, 0, 0], ["Ta", "2g", 0, 0, 0.1993], ["Ta", "2g", 0, 0, 0.3988], ["Cr", "1d", 0.5, 0.5, 0.5], ["Mn", "2h", 0.5, 0.5, 0.0994], ["Mn", "2h", 0.5, 0.5, 0.2979]]}}, "notes_on_the_results": {"notes": ["The relaxed crystal is itself among the listed phases, one from Alexandria."]}, "run_times": {"relaxation_and_ground_state": ["The learned potential PET-OMat, first guess at the structure, which DFT may not use (10 atoms): 7 s on 4 vCPUs (AMD EPYC).", "Our DFT code, r²SCAN single point, 14 runs (10 atoms): from 10 s (324 k-points, light settings) to 34 s (324 k-points, spin-polarised, light settings) on 4 vCPUs (AMD EPYC), summing to 5.4 min.", "Our DFT code, r²SCAN single point, 7 runs (spin-polarised): from 11 s (10 atoms, 676 k-points) to 45 s (20 atoms, 400 k-points) on 16 vCPUs (AMD EPYC), summing to 2.4 min.", "Our DFT code, r²SCAN relaxation, 11 runs (spin-polarised): from 16 s (10 atoms, 288 k-points, 5 steps) to 4.3 min (40 atoms, 200 k-points, 5 steps) on 16 vCPUs (AMD EPYC), summing to 13 min.", "Our DFT code, r²SCAN single point, 7 runs (spin-polarised, light settings): from 39 s (20 atoms, 196 k-points) to 4.6 min (20 atoms, 144 k-points) on 16 vCPUs (AMD EPYC), summing to 11 min.", "Our DFT code, r²SCAN single point (10 atoms, 288 k-points, spin-polarised, light settings): 76 s on 4 vCPUs (AMD EPYC).", "Our DFT code, r²SCAN relaxation (40 atoms, 200 k-points, spin-polarised, 5 steps): 34 min on 16 vCPUs (AMD EPYC).", "Our DFT code, r²SCAN single point with band energies (10 atoms, 676 k-points, bands at 162 k-points, spin-polarised): 22 s on 16 vCPUs (AMD EPYC).", "Our DFT code, r²SCAN single point with density of states (10 atoms, 162 k-points, 1,296-point k-mesh for the density of states, spin-polarised): 15 s on 16 vCPUs (AMD EPYC).", "Our DFT code, r²SCAN+SOC single point with density of states (10 atoms, 162 k-points, 1,296-point k-mesh for the density of states): 33 s on 16 vCPUs (AMD EPYC).", "Together these used 17 vCPU-hours."]}}